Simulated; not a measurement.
{"formula": "LaRh2Ge", "space_group": "Cmcm", "property": "orbital make-up of the electronic states", "method": {"name": "r²SCAN, with Löwdin's projections of the states", "program": "our DFT code", "known_error": "In our tests on 61 crystals, our DFT code and VASP agreed within 0.05 eV on a centre and 1 point on a share nine times in ten, but another choice of orbitals often changes a share by 10 to 60% of itself, and typically moves a centre by 0.1 eV, or by 0.3 for an early metal's d and 0.7 for a metal's p."}, "notes": ["Our DFT code projects the states on free atoms' orbitals, made orthogonal by Löwdin's method, and our own script averages over energy, so counts and shares are approximate.", "A shell's centre is the mean energy of the middle 80% of its filled states, over all its element's atoms, and its marks are the means around their 10% and 90% points. Its count includes its share of the bonds, so a formally empty shell has one too.", "Energies are from the Fermi level, and states are counted down to −12 eV, or −17 for La 5d, Ge 4s and Ge 4p. A shell may have gaps between its marks, so its centre is a mean and needn't be a level. Weight in a distant band can pull a mark far out, and the centre too.", "Densities of states are of both spins, and are converged to about 5%, except beside narrow peaks and in dips. Those at the Fermi level are averaged over about 0.1 eV, so beside a steep edge they take in its tail.", "The rest of the states lies in shells that aren't named, such as most elements' outer s, or in no orbital, as between the atoms. Most metals' empty p shells aren't projected on, so their neighbours' counts and shares take in part of that weight.", "The d shell of La is wide enough to take in part of the neighbours' states, so its weight in the filled states and at the Fermi level can be too high.", "The f shell of La is empty in the free atom, so its count is mixed in from other states, and its weight in the filled states and at the Fermi level depends much on the projection."], "structure": {"cell": {"a": 4.136, "b": 18.365, "c": 4.124}, "sites": [["La", "4c", 0, 0.0964, 0.25], ["Rh", "4c", 0, 0.4556, 0.25], ["Rh", "4c", 0, 0.7507, 0.25], ["Ge", "4c", 0, 0.3219, 0.25]], "relaxed_in": "r²SCAN", "starting_structure": "a calculated one from the Open Quantum Materials Database"}, "values": {"filled_shells": {"La 5d": {"electrons_per_atom": 2.0, "centre_eV": -2.5, "lower_mark_eV": -6.0, "upper_mark_eV": -0.5}, "La 4f": {"electrons_per_atom": 0.2, "centre_eV": -1.81, "lower_mark_eV": -3.7, "upper_mark_eV": -0.4}, "Rh 4d": {"electrons_per_atom": 8.4, "centre_eV": -2.47, "lower_mark_eV": -4.3, "upper_mark_eV": -1.0}, "Ge 4s": {"electrons_per_atom": 1.3, "centre_eV": -9.27, "lower_mark_eV": -9.9, "upper_mark_eV": -5.4}, "Ge 4p": {"electrons_per_atom": 2.7, "centre_eV": -3.51, "lower_mark_eV": -5.1, "upper_mark_eV": -0.9}}, "states_at_the_fermi_level_per_eV_per_atom": 0.42, "mean_states_per_eV_per_atom_in_ranges_from_the_fermi_level": {"−1.5 to 0 eV": 0.87, "−0.3 to 0 eV": 0.56, "0 to 0.3 eV": 0.34, "0 to 1.5 eV": 0.61}, "shares_at_the_fermi_level_percent": {"Rh 4d": 46, "La 5d": 22, "Ge 4p": 14, "Ge 4s": 4, "La 4f": 3, "the rest": 11}, "states_at_the_fermi_level_per_eV_per_atom_of_its_element": {"La 5d": 0.37, "La 4f": 0.052, "Rh 4d": 0.39, "Ge 4s": 0.062, "Ge 4p": 0.23}}, "ground_state": {"method": "r²SCAN", "program": "our DFT code", "energy_above_hull_meV_per_atom": 0, "magnetic_order": "none"}, "notes_on_the_results": {"notes": ["Within 1.5 eV of the Fermi level the density of states, per eV and atom and averaged over about 0.1 eV, is highest (1.78) at the lower end of that range. Within 1.5 eV of the Fermi level it is lowest (0.33) at +0.15 eV."]}, "run_times": {"this_property": ["Our DFT code, r²SCAN single point with density of states (8 atoms, 9×9×9 k-mesh, 16×16×16 k-mesh for the density of states): 44 s on 16 vCPUs (AMD EPYC)."]}}